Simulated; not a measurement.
{"formula": "ZrTaMn4", "space_group": "R3m", "property": "Bader charges", "method": {"name": "r²SCAN, with Bader's analysis of the density", "program": "our DFT code", "known_error": "In our tests on over 100 crystals, our DFT code's and VASP's mean charges of an element differed by 0.01 e in the median, and by about 0.3 e at most, in perchlorates, where our DFT code's match a calculation with all the electrons."}, "notes": ["A Bader charge is not an oxidation state: in a salt it's usually smaller, and in an alloy it also counts how the atoms share the space.", "Our own script averages the atoms' charges, and gives any maximum of the density on a bond between two like atoms of a non-metal or metalloid to those atoms.", "Electrons between the atoms, as in an electride, count as an atom's unless the density has a maximum there.", "The values leave out spin–orbit coupling.", "The remaining notes are on the crystal's structure and ground state.", "r²SCAN can give a metal moments that are too large, or that the real one lacks, and can choose the wrong order.", "r²SCAN's large moments on Mn made several metals' volumes over 5% too large in our tests."], "values": {"mean_charges_e": {"Zr": 1.35, "Ta": 0.32, "Mn": -0.42}, "mean_basin_volumes_Å3": {"Zr": 14.4, "Ta": 19.0, "Mn": 14.8}}, "structure": {"cell": {"a": 5.161, "c": 12.023}, "sites": [["Zr", "3a", 0, 0, 0], ["Ta", "3a", 0, 0, 0.2536], ["Mn", "3a", 0, 0, 0.6268], ["Mn", "9b", 0.1662, 0.8338, 0.4605]], "relaxed_in": "r²SCAN", "starting_structure": "a calculated one from the Alexandria database"}, "ground_state": {"method": "r²SCAN", "program": "our DFT code", "energy_above_hull_meV_per_atom": 68, "magnetic_order": "ferrimagnetic"}, "notes_on_the_results": {"notes": ["The remaining notes are on the crystal's structure and ground state.", "The crystal's relaxation began in space group F-43m with 6 atoms in the primitive cell, and didn't keep that symmetry."]}, "run_times": {"this_property": ["Our DFT code, r²SCAN single point with Bader charges (6 atoms, 1,024 k-points, spin-polarised): 1.8 min on 4 vCPUs (AMD EPYC)."]}}